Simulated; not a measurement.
{"formula": "Ba2Fe2OS2F2", "space_group": "I4/mmm", "property": "Bader charges", "method": {"name": "r²SCAN, with Bader's analysis of the density", "program": "our DFT code", "known_error": "In our tests on over 100 crystals, our DFT code's and VASP's mean charges of an element differed by 0.01 e in the median, and by about 0.3 e at most, in perchlorates, where our DFT code's match a calculation with all the electrons."}, "notes": ["A Bader charge is not an oxidation state: in a salt it's usually smaller, and in an alloy it also counts how the atoms share the space.", "Our own script averages the atoms' charges, and gives any maximum of the density on a bond between two like atoms of a non-metal or metalloid to those atoms.", "The remaining notes are on the crystal's structure and ground state.", "r²SCAN can choose the wrong magnetic order, or give one to a crystal that really has none.", "r²SCAN puts the magnetic metals Cr, Fe and Co too low in energy beside many of their compounds, so this crystal's energy above the hull may be too high."], "caution": "The crystal's structure or ground state is in some doubt; see the notes after the results.", "values": {"mean_charges_e": {"Ba": 1.6, "Fe": 1.2, "O": -1.35, "S": -1.28, "F": -0.85}, "mean_basin_volumes_Å3": {"Ba": 23.4, "Fe": 10.7, "O": 12.5, "S": 26.4, "F": 14.3}}, "structure": {"cell": {"a": 4.106, "c": 19.222}, "sites": [["Ba", "4e", 0, 0, 0.1659], ["Fe", "4c", 0, 0.5, 0], ["O", "2a", 0, 0, 0], ["S", "4e", 0, 0, 0.4147], ["F", "4d", 0, 0.5, 0.25]], "relaxed_in": "r²SCAN", "starting_structure": "a measured one from the Crystallography Open Database"}, "ground_state": {"method": "r²SCAN", "program": "our DFT code", "energy_above_hull_meV_per_atom": 39, "magnetic_order": "antiferromagnetic"}, "notes_on_the_results": {"notes": ["The remaining notes are on the crystal's structure and ground state.", "Without a U, the gap in r²SCAN of a compound with moments on an open d shell can be several times too narrow."]}, "run_times": {"this_property": ["Our DFT code, r²SCAN single point with Bader charges (36 atoms, 98 k-points, spin-polarised): 1.8 min on 16 vCPUs (AMD EPYC)."]}}